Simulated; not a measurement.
{"formula": "SrYAgSe3", "space_group": "C2/m", "property": "orbital make-up of the electronic states", "method": {"name": "r²SCAN+rVV10, with Löwdin's projections of the states", "program": "our DFT code", "known_error": "In our tests on 61 crystals, our DFT code and VASP agreed within 0.05 eV on a centre and 1 point on a share nine times in ten, but another choice of orbitals often changes a share by 10 to 60% of itself, and typically moves a centre by 0.1 eV, or by 0.3 for an early metal's d and 0.7 for a metal's p."}, "notes": ["Our DFT code projects the states on free atoms' orbitals, made orthogonal by Löwdin's method, and our own script averages over energy, so counts and shares are approximate.", "A shell's centre is the mean energy of the middle 80% of its filled states, over all its element's atoms, and its marks are the means around their 10% and 90% points. Its count includes its share of the bonds, so a formally empty shell has one too.", "Energies are from the valence-band top, and states are counted down to −12 eV, or −17 for Y 4d and Se 4p. A shell may have gaps between its marks, so its centre is a mean and needn't be a level. Weight in a distant band can pull a mark far out, and the centre too.", "The shares of the highest filled and the lowest empty state are means over any states that are degenerate with them. Those within 0.3 eV can differ, since a flatter band nearby can outweigh that state.", "The rest of the states lies in shells that aren't named, such as most elements' outer s, or in no orbital, as between the atoms. Most metals' empty p shells aren't projected on, so their neighbours' counts and shares take in part of that weight.", "The empty d shell of Sr is projected on for the shares, and not for the counts.", "The d shells of Sr and Y are wide enough to take in part of the neighbours' states, so their weight in the filled states can be too high.", "These states are calculated without spin–orbit coupling, which would split Se 4p.", "The remaining notes are on the crystal's structure and ground state.", "r²SCAN+rVV10 puts Cu's and Ag's filled d levels too high, so such a compound's gap is typically 0.6 to 1.1 eV too narrow, and can close."], "caution": "The crystal's structure or ground state is in some doubt; see the notes after the results.", "values": {"filled_shells": {"Ag 4d": {"electrons_per_atom": 9.8, "centre_eV": -3.72, "lower_mark_eV": -4.7, "upper_mark_eV": -1.9}, "Y 4d": {"electrons_per_atom": 1.8, "centre_eV": null, "lower_mark_eV": null, "upper_mark_eV": -1.6}, "Se 4p": {"electrons_per_atom": 5.0, "centre_eV": -2.59, "lower_mark_eV": -4.4, "upper_mark_eV": -1.0}}, "shares_within_0.3_eV_of_the_valence_band_top_percent": {"Se 4p": 66, "Ag 4d": 24, "Y 4d": 4, "Sr 4d": 2, "the rest": 3}, "shares_within_0.3_eV_of_the_conduction_band_bottom_percent": {"Y 4d": 56, "Sr 4d": 29, "Se 4p": 6, "Ag 4d": 1, "the rest": 8}, "shares_of_the_highest_filled_state_percent": {"Se 4p": 68, "Ag 4d": 25, "Y 4d": 4, "Sr 4d": 2, "the rest": 1}, "shares_of_the_lowest_empty_state_percent": {"Y 4d": 56, "Sr 4d": 33, "Se 4p": 3, "Ag 4d": 1, "the rest": 8}}, "structure": {"cell": {"a": 18.014, "b": 4.109, "c": 8.591, "beta": 103.2}, "sites": [["Ag", "4i", 0.0277, 0, 0.7119], ["Sr", "4i", 0.3684, 0, 0.9287], ["Y", "4i", 0.335, 0, 0.4121], ["Se", "2a", 0, 0, 0], ["Se", "2d", 0, 0.5, 0.5], ["Se", "4i", 0.1714, 0, 0.3595], ["Se", "4i", 0.1824, 0, 0.8259]], "relaxed_in": "r²SCAN+rVV10", "starting_structure": "a calculated one from the Open Quantum Materials Database"}, "ground_state": {"method": "r²SCAN+rVV10", "program": "our DFT code", "energy_above_hull_meV_per_atom": 11, "magnetic_order": "none"}, "notes_on_the_results": {"notes": ["Part of Y 4d lies far down, among the s bands, which pull its lower mark down to −11.4 eV, and can pull its centre too, which comes out at −3.67 eV, so neither is given as a value.", "The remaining notes are on the crystal's structure and ground state.", "The crystal lies 11 meV per atom above another structure of this formula, one from Alexandria in space group P2_1/m."]}, "run_times": {"this_property": ["Our DFT code, r²SCAN+rVV10 single point with density of states, 2 runs (12 atoms, 108 k-points, 1,372-point k-mesh for the density of states): 58 to 69 s each on 16 vCPUs (AMD EPYC).", "Of these, the runs added for the analysis of the shells (methods run: r²SCAN+rVV10) used 15 vCPU-minutes.", "Of these, the runs added for the analysis of the band edges (methods run: r²SCAN+rVV10) used 18 vCPU-minutes.", "A calculation may also rest on runs that weren't added for it."]}}